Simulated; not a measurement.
{"formula": "ScWMoO6", "space_group": "P-31c", "property": "lattice thermal conductivity", "of": {"temperature_K": 300}, "method": {"name": "the phonons' Boltzmann equation with three-phonon, four-phonon and isotope scattering but none by spins, and wave-like tunnelling between branches, on forces from r²SCAN+U", "program": "The DFT code, phono3py 4.13 and FourPhonon 1.3, with our own scripts for the force constants", "known_error": "In our test of r²SCAN near 300 K on 44 crystals that are bonded in three dimensions, it lay typically 13% above single crystals' measured values and 50% above polycrystals', and one in ten was off by a factor of 2. None of those was a metal or a magnet, or held hydrogen."}, "notes": ["The conductivity is a mean over directions, for the perfect lattice as it is at 0 K, whether or not that survives to this temperature.", "The force constants were fitted to the forces in 78 randomly displaced supercells, with Born charges found by perturbation theory with PBEsol+U, on the crystal as relaxed in that, with a U of 4.38 eV on Mo and 6.2 eV on W.", "The forces are those of the antiferromagnetic state that was calculated, at 0 K. Heat that the spins carry is left out, and so is their scattering of phonons. That scattering would lower the lattice's part, above all where the spins are disordered. In our test at 300 K, MnF₂, MnO and MnTe, and NiO and Fe₂O₃ with a U, came out at 0.7 to 1.4 times their measured conductivities, but Cr₂O₃ at 3.4 times.", "The strongest bonds set the cubic forces' share, which says little of a loosely held atom.", "The carriers' medians are weighted by the heat that each mode carries, and that of the free path needn't be the product of the other two. These medians follow whichever modes still carry the heat, so more scattering can raise them.", "Branches are counted from the lowest at each wavevector.", "The phonons' mesh has 405 wavevectors, and a listed mode's share of the heat is that of all its equivalent wavevectors together. The modes nearest Γ also stand for the longer waves that the mesh misses, so their shares, and those of the lowest frequencies, depend on the mesh.", "Tunnelling between branches is in the conductivity, and is left out of the shares of the heat and of the medians.", "The crystal is taken as perfectly ordered, and any mixing of its elements on one kind of site, as in a solid solution, would usually lower the conductivity, and greatly if their masses differ widely.", "The heat capacity and the diffusivity too are the vibrations' alone.", "Wavevectors q are in the reciprocal axes of the conventional cell.", "The values leave out spin–orbit coupling.", "The remaining notes are on the crystal's structure and ground state.", "The gap in r²SCAN+U may be too narrow, but a U on Mo or W can also open a gap in a crystal that is really a metal.", "r²SCAN+U can choose the wrong magnetic order, or give one to a crystal that really has none."], "structure": {"cell": {"a": 5.215, "c": 8.903}, "sites": [["Sc", "2c", "1/3", "2/3", 0.25], ["W", "2d", "2/3", "1/3", 0.25], ["Mo", "2b", 0, 0, 0], ["O", "12i", 0.0261, 0.3575, 0.6319]], "relaxed_in": "r²SCAN+U (U = 3 eV on W and 2.7 eV on Mo)", "starting_structure": "a calculated one from the Alexandria database"}, "values": {"conductivity_W_per_m_K": 12, "conductivity_by_axis_W_per_m_K": {"a": 12, "b": 12, "c": 11}, "isotopically_pure_conductivity_W_per_m_K": 12, "conductivity_in_100_nm_grains_W_per_m_K": 5.7, "conductivity_by_axis_within_one_100_nm_grain_W_per_m_K": {"a": 5.8, "b": 5.8, "c": 5.5}, "frequency_below_which_heat_is_carried_in_100_nm_grains_cm-1": {"50%": 80, "90%": 233}, "percent_of_heat_by_the_lowest_three_branches_in_100_nm_grains": 58, "lattice_thermal_diffusivity_mm2_per_s": 4.3, "isochoric_heat_capacity_MJ_per_m3_K": 2.65, "heat_carriers": {"median_free_path_nm": 110, "median_speed_km_per_s": 3.3, "median_lifetime_ps": 31, "percent_of_heat_capacity_that_carries_half_the_heat": 0.55}, "frequency_below_which_heat_is_carried_cm-1": {"50%": 59, "90%": 154}, "percent_of_heat_by_frequency_cm-1": {"0 to 50": 35, "50 to 75": 34, "75 to 100": 11, "100 to 125": 6, "125 to 150": 4, "150 to 175": 1, "175 to 200": 2, "200 to 225": 2, "225 to 250": 1, "over 250": 4}, "percent_of_heat_by_branch": {"1": 34, "2": 23, "3": 21, "4": 3, "5": 3, "6": 3, "7 to 54": 14}, "modes_that_carry_the_most_heat": [{"branch": 1, "at": "q = (1/9, 0, 1/5)", "equivalent_wavevectors": 12, "frequency_cm-1": 36, "speed_km_per_s": 3.3, "lifetime_ps": 120, "percent_of_heat": 10.3}, {"branch": 3, "at": "q = (1/9, 0, 0)", "equivalent_wavevectors": 6, "frequency_cm-1": 59, "speed_km_per_s": 7.0, "lifetime_ps": 33, "percent_of_heat": 7.6}, {"branch": 1, "at": "q = (1/9, 0, 0)", "equivalent_wavevectors": 6, "frequency_cm-1": 29, "speed_km_per_s": 3.4, "lifetime_ps": 120, "percent_of_heat": 6.3}, {"branch": 3, "at": "q = (1/9, 0, 1/5)", "equivalent_wavevectors": 12, "frequency_cm-1": 74, "speed_km_per_s": 6.1, "lifetime_ps": 19, "percent_of_heat": 5.6}, {"branch": 2, "at": "q = (1/9, 0, 1/5)", "equivalent_wavevectors": 12, "frequency_cm-1": 43, "speed_km_per_s": 3.9, "lifetime_ps": 46, "percent_of_heat": 5.5}, {"branch": 2, "at": "q = (1/9, 0, 0)", "equivalent_wavevectors": 6, "frequency_cm-1": 36, "speed_km_per_s": 4.2, "lifetime_ps": 59, "percent_of_heat": 4.9}, {"branch": 3, "at": "q = (0, 0, 1/5)", "equivalent_wavevectors": 2, "frequency_cm-1": 41, "speed_km_per_s": 5.3, "lifetime_ps": 86, "percent_of_heat": 3.8}, {"branch": 1, "at": "q = (1/9, 0, 2/5)", "equivalent_wavevectors": 12, "frequency_cm-1": 55, "speed_km_per_s": 3.2, "lifetime_ps": 46, "percent_of_heat": 3.0}], "heat_capacity_weighted_anharmonic_linewidth_percent_of_frequency": 1.5, "cubic_forces_at_classical_thermal_displacements_percent_of_harmonic": 14, "four_phonon_percent_of_heat_carrying_phonons_scattering": 3, "tunnelling_percent_of_conductivity": 4}, "ground_state": {"method": "r²SCAN+U", "program": "dft", "energy_above_hull_meV_per_atom": 51, "magnetic_order": "antiferromagnetic"}, "notes_on_the_results": {"notes": ["The conductivity would be 3% higher without four-phonon scattering, and unchanged in the relaxation-time approximation.", "Our own correction for the longest sound waves, which phono3py's mesh samples poorly, gives 18% of the conductivity.", "The grains' walls are taken to scatter every phonon. The conductivity in grains includes 0.40 W/(m K) of tunnelling, which was calculated again with the walls' scattering added to the modes' widths. The values by axis within one grain include tunnelling.", "Tunnelling isn't calculated again for the mean values without four-phonon scattering and with one isotope of each element, but is held at 0.41 W/(m K).", "By the fitted force constants, the lowest optical mode at Γ is 80 cm⁻¹, moving the atoms mostly along c, with 61% of its kinetic energy on W and 35% on Sc; and the lowest mode of the waves that double the cell, at A, is 74 cm⁻¹, moving the atoms mostly perpendicular to c, with 48% of its kinetic energy on W, 21% on O, 20% on Mo and 11% on Sc. A mode can be low because its atoms are heavy, so these shares needn't show which atom is held most loosely.", "A separate calculation of its harmonic spectrum, by frozen waves, found no imaginary mode at its own wavevectors."]}, "run_times": {"this_property": ["Drawing of randomly displaced supercells: 3 s on 4 vCPUs (AMD EPYC).", "r²SCAN+U single point, 82 runs (spin-polarised): from 10 s (54 atoms, 6 k-points) to 58 s (90 atoms, 2×2×2 k-mesh) on 16 vCPUs (AMD EPYC), summing to 36 min.", "PBEsol+U single point (18 atoms, 48 k-points, spin-polarised): 10 s on 4 vCPUs (AMD EPYC).", "PBEsol+U single point (18 atoms, 245 k-points, spin-polarised): 12 s on 16 vCPUs (AMD EPYC).", "PBEsol+U relaxation (18 atoms, 48 k-points, spin-polarised, 7 steps): 10 s on 16 vCPUs (AMD EPYC).", "PBEsol+U single point with band energies, 4 runs (18 atoms, 245 k-points, spin-polarised): from 18 s (bands at 74 k-points) to 19 s (bands at 14 k-points) on 16 vCPUs (AMD EPYC), summing to 75 s.", "PBEsol+U DFPT permittivity and Born charges with their ground state (18 atoms, 75 k-points, further k-points of its own for the field's response, spin-polarised): 31 s on 16 vCPUs (AMD EPYC).", "phono3py and FourPhonon, phonon Boltzmann transport with three-phonon scattering and randomly sampled four-phonon processes, after a fit of force constants to given forces (18 atoms, 405 three-phonon q-points): 4.4 min on 16 vCPUs (AMD EPYC).", "Together these used 11 vCPU-hours."]}}